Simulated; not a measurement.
{"formula": "Ti4VIr3", "space_group": "I4/mmm", "property": "relaxed structure and formation energy", "method": {"name": "r²SCAN", "program": "dft", "known_error": "On magnetic metals in our tests, it missed measured formation enthalpies by 0.08 eV per atom and volumes by 2% on average. Its competing phases and elements may have used any of our builds. Put on one zero, their energies agreed within 0.13 meV per atom in nine of ten, but about one magnetic run in fifty ended in another state."}, "notes": ["A learned potential took the relaxation's first steps, and DFT finished it. No distortion of lower symmetry was looked for, except any that an order of spins or orbitals brings, so the crystal may be unstable against one.", "The values with spin–orbit coupling rest on a further run, with no atom moved and the spins started along c. All the others leave it out.", "The hull is built from a list of measured and predicted phases of these elements, in the same method. Most of those were relaxed by a learned potential and then loosely by DFT, which in a few left the potential's cell as it was.", "In our tests the cohesive energies of 22 transition metals missed by 0.4 eV per atom on average, and a compound carries its elements' errors in proportion.", "The states at the Fermi level are averaged over about 0.1 eV.", "A label such as Ir1 counts that element's sites, in the structure's order.", "The formation energy is relative to ω-Ti (lower in r²SCAN than its usual form), bcc V and fcc Ir.", "Our list of phases has no other structure of this formula, so none was compared."], "caution": "Some of these results are doubtful; see the notes after them.", "structure": {"cell": {"a": 4.358, "c": 12.356}, "sites": [["Ti", "8g", 0, 0.5, 0.1217], ["V", "2a", 0, 0, 0], ["Ir", "2b", 0, 0, 0.5], ["Ir", "4e", 0, 0, 0.2507]], "relaxed_in": "r²SCAN", "before_relaxation": {"source": "a guess, made by putting other elements into another crystal's structure, and relaxing or resizing it with learned potentials", "space_group": "I4/mmm", "cell": {"a": 4.361, "c": 12.317}, "sites": [["Ti", "8g", 0, 0.5, 0.1217], ["V", "2a", 0, 0, 0], ["Ir", "2b", 0, 0, 0.5], ["Ir", "4e", 0, 0, 0.2488]]}}, "values": {"formation_energy_eV_per_atom": -0.834, "energy_above_hull_meV_per_atom": 4, "cohesive_energy_eV_per_atom": 6.43, "band_gap_eV": 0.0, "states_at_fermi_level_per_eV_per_atom": 0.41, "unenhanced_sommerfeld_coefficient_mJ_per_K2_per_mol_of_atoms": 0.97, "density_g_per_cm3": 11.59, "volume_Å3_per_atom": 14.67, "magnetic_order": "antiferromagnetic", "kind_of_order_is_decided_in_this_method": false, "net_moment_μB_per_formula_unit": 0.0, "formation_energy_with_spin_orbit_eV_per_atom": -0.833, "band_gap_with_spin_orbit_eV": 0.0, "states_at_fermi_level_with_spin_orbit_per_eV_per_atom": 0.41, "dimensions_of_bonding": 3, "is_polar": false, "nearest_neighbours_Å": {"Ti–Ir": 2.65, "Ti–V": 2.65}, "neighbours": {"Ti": "2 V at 2.65 Å, 6 Ir (2 at 2.65, 2 at 2.69 and 2 at 2.70 Å) and 6 Ti (1 at 3.01, 4 at 3.08 and 1 at 3.17 Å)", "V": "8 Ti at 2.65 Å and 6 Ir (4 at 3.08 and 2 at 3.10 Å)", "Ir1": "8 Ti at 2.65 Å, 2 Ir at 3.08 Å and 4 V at 3.08 Å", "Ir2": "8 Ti (4 at 2.69 and 4 at 2.70 Å), 5 Ir at 3.08 Å and 1 V at 3.10 Å"}, "lowest_mixture_of_other_formulas": [{"formula": "Ti3VIr2", "space_group": "P-3m1", "share_of_atoms": 0.75, "formation_energy_eV_per_atom": -0.799, "structure_is_by_analogy": true}, {"formula": "TiIr", "space_group": "Cmmm", "share_of_atoms": 0.25, "formation_energy_eV_per_atom": -0.957, "structure_is_from": "OQMD"}], "energy_above_that_mixture_meV_per_atom": 4}, "notes_on_the_results": {"notes": ["The relaxed crystal is itself among the listed phases, one built by analogy with a form of Ti₄MoIr₃.", "The magnetic order is undecided, since the lowest states are too close to rank with confidence. DFT often gives a metal weak moments that the real one lacks, so this one's may not be real."]}, "run_times": {"relaxation_and_ground_state": ["The learned potential PET-OMat, first guess at the structure, which DFT may not use (8 atoms): 9 s on 4 vCPUs (Intel Xeon).", "r²SCAN single point, 8 runs: from 7 s (8 atoms, 256 k-points, light settings) to 34 s (8 atoms, 784 k-points, spin-polarised) on 4 vCPUs (AMD EPYC), summing to 2.4 min.", "r²SCAN single point (16 atoms, 392 k-points, spin-polarised): 19 s on 16 vCPUs (AMD EPYC).", "r²SCAN relaxation (8 atoms, 400 k-points, spin-polarised, 4 steps): 10 s on 16 vCPUs (AMD EPYC).", "r²SCAN relaxation (8 atoms, 400 k-points, 4 steps): 16 s on 4 vCPUs (AMD EPYC).", "r²SCAN single point, 2 runs (16 atoms, spin-polarised, light settings): 33 s (144 k-points) and 41 s (128 k-points) on 16 vCPUs (AMD EPYC).", "r²SCAN single point with band energies (16 atoms, 392 k-points, bands at 111 k-points, spin-polarised): 39 s on 16 vCPUs (AMD EPYC).", "r²SCAN single point with density of states (16 atoms, 147 k-points, 1,176-point k-mesh for the density of states, spin-polarised): 25 s on 16 vCPUs (AMD EPYC).", "r²SCAN+SOC single point with density of states (16 atoms, 147 k-points, 1,176-point k-mesh for the density of states): 96 s on 16 vCPUs (AMD EPYC).", "Together these used 81 vCPU-minutes."]}}